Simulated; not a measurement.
{"formula": "Ba5Sc6O14", "space_group": "Cmc2_1", "property": "effective masses", "method": {"name": "r²SCAN without spin–orbit coupling or phonons, as the bare bands' conductivity masses, averaged over each edge's carriers at 300 K", "program": "The DFT code and BoltzTraP2 26.3.1", "known_error": "We have no test on bands as narrow as its holes', whose masses depend strongly on the functional, and whose real carriers often hop as small polarons, while in our tests the electrons' masses of 12 semiconductors were 8% off HSE06's."}, "notes": ["A carrier's mass is the harmonic mean over directions.", "The distance to the next band is the least at one k-point, among the states within 0.1 eV of the edge.", "A density-of-states mass gives the effective density of states at 300 K, and can lie under the conductivity mass where a band isn't parabolic.", "Values are capped at 50 mₑ. A heavier mass is only rough, and the interpolation's noise can make it far too light.", "Coordinates of k are in the reciprocal axes of the conventional cell.", "The remaining notes are on the crystal's structure and ground state.", "The gap in r²SCAN is typically 20 to 30% too narrow, by our tests."], "values": {"electron_mass_mₑ": 0.54, "electron_masses_by_direction_mₑ": {"along b": 0.49, "along c": 0.56, "along a": 0.57}, "electron_density_of_states_mass_mₑ": 0.53, "effective_density_of_conduction_states_at_300_K_per_cm3": 9.7e+18, "conduction_bottom_at": "Γ", "distance_to_the_next_conduction_band_eV": 0.72, "hole_mass_mₑ": 19, "hole_masses_by_direction_mₑ": {"along c": 9.0, "along a": 24, "along b": "over 50"}, "hole_density_of_states_mass_mₑ": 14, "effective_density_of_valence_states_at_300_K_per_cm3": 1.3e+21, "valence_top_at": "near k = (0.61, 0.02, 0)", "distance_to_the_next_valence_band_eV": 0.0}, "structure": {"cell": {"a": 12.933, "b": 12.187, "c": 11.664}, "sites": [["Ba", "4a", 0, 0.0198, 0], ["Ba", "8b", 0.1402, 0.3266, 0.0441], ["Ba", "8b", 0.1563, 0.3769, 0.4769], ["Sc", "4a", 0, 0.2021, 0.2934], ["Sc", "4a", 0, 0.487, 0.7674], ["Sc", "8b", 0.1412, 0.1496, 0.7326], ["Sc", "8b", 0.242, 0.0985, 0.2647], ["O", "4a", 0, 0.1326, 0.6734], ["O", "4a", 0, 0.1955, 0.1278], ["O", "4a", 0, 0.3609, 0.3285], ["O", "4a", 0, 0.4976, 0.6005], ["O", "8b", 0.1274, 0.1455, 0.3682], ["O", "8b", 0.1287, 0.4363, 0.8491], ["O", "8b", 0.1566, 0.1467, 0.8989], ["O", "8b", 0.218, 0.2775, 0.6644], ["O", "8b", 0.2214, 0.0269, 0.6597]], "relaxed_in": "r²SCAN", "starting_structure": "a calculated one from the Alexandria database"}, "ground_state": {"method": "r²SCAN", "program": "dft", "energy_above_hull_meV_per_atom": 128, "magnetic_order": "none"}, "notes_on_the_results": {"notes": ["The valence band comes within 0.02 eV of its top at Γ too.", "Holes, whose edge lies at a point near k = (0.61, 0.02, 0): 9.00 mₑ along c, 24.5 along a and 100 along b, with a harmonic mean of 18.6. Their band comes within 0.02 eV of that edge at Γ, where the gap counts as direct. Their density-of-states mass, with all bands and valleys, is 14.0 mₑ. At the edge's own wavevector, the next band lies 0.07 eV lower. Among the states within 0.1 eV of the edge, that vertical distance falls to zero."]}, "run_times": {"this_property": ["r²SCAN single point with band energies, 7 runs (50 atoms, 16 k-points): from 12 s (bands at 1 k-point) to 7.2 min (bands at 320 k-points) on 16 vCPUs, summing to 21 min.", "BoltzTraP2, band interpolation and Boltzmann transport (50 atoms, 18 bands, 248 irreducible k-points): 10 s on 4 vCPUs (AMD EPYC).", "Together these used 5.7 vCPU-hours."]}}